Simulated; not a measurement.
{"formula": "Ba3CaSn2", "space_group": "Ibam", "property": "lattice thermal conductivity", "of": {"temperature_K": 600}, "method": {"name": "the phonons' Boltzmann equation with three-phonon, four-phonon and isotope scattering, and wave-like tunnelling between branches, on forces from r²SCAN", "program": "The DFT code, phono3py 4.13 and FourPhonon 1.3, with our own scripts for the force constants", "known_error": "In our test of r²SCAN near 300 K on 7 crystals with such strongly damped phonons, it was typically a factor of 1.4 from the measured value, and mostly too low."}, "notes": ["Ba and Ca are ordered here on sites with like surroundings, over which a real sample may mix them at random. The conductivity is the ordered model's. Scattering by disorder is left out, so the disordered alloy's may be several times lower, above all where it mixes unlike masses.", "The conductivity is a mean over directions, for the perfect lattice as it is at 0 K, whether or not that survives to this temperature.", "The force constants were fitted to the forces in 118 randomly displaced supercells, with Born charges found by perturbation theory with r²SCAN.", "The strongest bonds set the cubic forces' share, which says little of a loosely held atom.", "The carriers' medians are weighted by the heat that each mode carries, and that of the free path needn't be the product of the other two. These medians follow whichever modes still carry the heat, so more scattering can raise them.", "Branches are counted from the lowest at each wavevector.", "The phonons' mesh has 810 wavevectors, and a listed mode's share of the heat is that of all its equivalent wavevectors together. The modes nearest Γ also stand for the longer waves that the mesh misses, so their shares, and those of the lowest frequencies, depend on the mesh. The four-phonon rates are sampled at random, so the lifetime and share of a mode that is scattered mostly that way can be far off.", "Tunnelling between branches is in the conductivity, and is left out of the shares of the heat and of the medians.", "An element's sites are numbered in the order in which the structure lists them.", "Wavevectors q are in the reciprocal axes of the conventional cell.", "The values leave out spin–orbit coupling."], "caution": "Some of these results are doubtful; see the notes after them.", "structure": {"cell": {"a": 7.947, "b": 17.17, "c": 7.553}, "sites": [["Ba", "4a", 0, 0, 0.25], ["Ba", "8j", 0.2141, 0.3167, 0], ["Ca", "4b", 0.5, 0, 0.25], ["Sn", "8j", 0.2264, 0.6164, 0]], "relaxed_in": "r²SCAN", "starting_structure": "a calculated one from the Alexandria database"}, "values": {"conductivity_W_per_m_K": 0.51, "conductivity_by_axis_W_per_m_K": {"a": 0.44, "b": 0.5, "c": 0.59}, "isotopically_pure_conductivity_W_per_m_K": 0.52, "conductivity_in_100_nm_grains_W_per_m_K": 0.44, "conductivity_by_axis_within_one_100_nm_grain_W_per_m_K": {"a": 0.37, "b": 0.42, "c": 0.52}, "frequency_below_which_heat_is_carried_in_100_nm_grains_cm-1": {"50%": 30, "90%": 112}, "percent_of_heat_by_the_lowest_three_branches_in_100_nm_grains": 59, "lattice_thermal_diffusivity_mm2_per_s": 0.54, "isochoric_heat_capacity_MJ_per_m3_K": 0.96, "heat_carriers": {"median_free_path_nm": 8.7, "median_speed_km_per_s": 1.6, "median_lifetime_ps": 5.0, "percent_of_heat_capacity_that_carries_half_the_heat": 1.0}, "frequency_below_which_heat_is_carried_cm-1": {"50%": 25, "90%": 95}, "percent_of_heat_by_frequency_cm-1": {"0 to 20": 42, "20 to 40": 26, "40 to 60": 13, "60 to 80": 5, "80 to 100": 4, "100 to 120": 2, "120 to 140": 1, "140 to 160": 3, "over 160": 3}, "percent_of_heat_by_branch": {"1": 20, "2": 25, "3": 22, "4": 1, "5": 2, "6": 2, "7 to 36": 29}, "modes_that_carry_the_most_heat": [{"branch": 3, "at": "q = (0, 1/5, 0)", "equivalent_wavevectors": 2, "frequency_cm-1": 12, "speed_km_per_s": 3.1, "lifetime_ps": 64, "percent_of_heat": 4.5}, {"branch": 2, "at": "q = (1/9, 0, 0)", "equivalent_wavevectors": 2, "frequency_cm-1": 9, "speed_km_per_s": 1.9, "lifetime_ps": 84, "percent_of_heat": 3.0}, {"branch": 2, "at": "q = (0, 0, 1/9)", "equivalent_wavevectors": 2, "frequency_cm-1": 10, "speed_km_per_s": 1.9, "lifetime_ps": 70, "percent_of_heat": 2.7}, {"branch": 3, "at": "q = (1/9, 1/5, 0)", "equivalent_wavevectors": 4, "frequency_cm-1": 18, "speed_km_per_s": 2.9, "lifetime_ps": 16, "percent_of_heat": 2.1}, {"branch": 3, "at": "q = (1/9, 1/5, 1/9)", "equivalent_wavevectors": 8, "frequency_cm-1": 23, "speed_km_per_s": 2.8, "lifetime_ps": 8.2, "percent_of_heat": 1.8}, {"branch": 2, "at": "q = (0, 1/5, 1/9)", "equivalent_wavevectors": 4, "frequency_cm-1": 12, "speed_km_per_s": 1.9, "lifetime_ps": 30, "percent_of_heat": 1.7}, {"branch": 3, "at": "q = (1/9, 0, 0)", "equivalent_wavevectors": 2, "frequency_cm-1": 10, "speed_km_per_s": 2.1, "lifetime_ps": 38, "percent_of_heat": 1.6}, {"branch": 2, "at": "q = (1/9, 1/5, 0)", "equivalent_wavevectors": 4, "frequency_cm-1": 11, "speed_km_per_s": 1.8, "lifetime_ps": 29, "percent_of_heat": 1.5}], "heat_capacity_weighted_anharmonic_linewidth_percent_of_frequency": 6.2, "cubic_forces_at_classical_thermal_displacements_percent_of_harmonic": 28, "four_phonon_percent_of_heat_carrying_phonons_scattering": 16, "tunnelling_percent_of_conductivity": 23}, "ground_state": {"method": "r²SCAN", "program": "dft", "energy_above_hull_meV_per_atom": 58, "magnetic_order": "none"}, "notes_on_the_results": {"notes": ["The conductivity would be 17% higher without four-phonon scattering, and unchanged in the relaxation-time approximation.", "Our own correction for the longest sound waves, which phono3py's mesh samples poorly, gives 9% of the conductivity.", "The grains' walls are taken to scatter every phonon. The conductivity in grains includes 0.12 W/(m K) of tunnelling, which was calculated again with the walls' scattering added to the modes' widths. The values by axis within one grain include tunnelling.", "Tunnelling isn't calculated again for the mean values without four-phonon scattering and with one isotope of each element, but is held at 0.12 W/(m K).", "By the fitted force constants, the lowest optical mode at Γ is 39 cm⁻¹, with 61% of its kinetic energy on Ba (61% on Ba2) and 34% on Sn; and the lowest mode of the waves that double the cell, at q = (1/2, 1/2, 0), is 21 cm⁻¹, with 79% of its kinetic energy on Ba (54% on Ba2 and 25% on Ba1) and 21% on Sn. Under 40 cm⁻¹ the fit can be off by tens of cm⁻¹, and can hide a weak instability. A mode can be low because its atoms are heavy, so these shares needn't show which atom is held most loosely.", "At 600 K its phonons are strongly damped. Heat then also shifts their frequencies, which is left out, and can change the value by a third or more.", "A separate calculation of its harmonic spectrum, by frozen waves, found no imaginary mode at its own wavevectors.", "The remaining notes are on the crystal's structure and ground state.", "In r²SCAN, a gap as narrow as this crystal's is often half the real one, or less."]}, "run_times": {"this_property": ["Drawing of randomly displaced supercells: 1 s on 4 vCPUs (Intel Xeon).", "r²SCAN single point, 122 runs: from 18 s (36 atoms, 18 k-points) to 3.3 min (60 atoms, 24 k-points) on 16 vCPUs, summing to 1.8 h.", "r²SCAN DFPT permittivity and Born charges with their ground state (12 atoms, 75 k-points, 600-point k-mesh for the density and further k-points of its own for the field's response): 2.8 min on 16 vCPUs (Intel Xeon).", "phono3py and FourPhonon, phonon Boltzmann transport with three-phonon scattering and randomly sampled four-phonon processes, after a fit of force constants to given forces (12 atoms, 810 three-phonon q-points): 5.1 min on 16 vCPUs (AMD EPYC).", "Together these used 31 vCPU-hours."]}}